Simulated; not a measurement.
{"formula": "Ba15SrCa4", "space_group": "P4/mmm", "property": "surface energy and work function", "of": {"face": "(1 0 0)", "terminations": ["10 Ba, with Ba5SrCa4 at 3.47 Å beneath it as cut", "Ba5SrCa4, with 10 Ba at 3.47 Å beneath it as cut"]}, "method": {"name": "r²SCAN on a slab", "program": "dft", "known_error": "In our r²SCAN tests on four faces of Fe and Ni, work functions were 0.25 to 1.0 eV too low, and Fe's mean surface energy matched measurement; other magnets' are untested."}, "notes": ["The slab was started in the crystal's magnetic order, and no other was tried at the face.", "The surface stress is rough: in our test on one face of a metal, it went from 0.8 to 1.9 N/m with the mesh and the thickness.", "The slab's two sides differ, so its energy and stress are their means, and any pair of numbers is in the order of the terminations.", "The slab is bare and stoichiometric. A learned potential (PET-OMat) chose its cut and starting positions, from which r²SCAN relaxed it, with its middle held. A reconstruction may have been missed, and no other thickness was tried."], "caution": "Some of these results are doubtful; see the notes after them.", "values": {"mean_surface_energy_J_per_m2": 0.32, "work_function_eV": [2.69, 2.51], "mean_tensile_surface_stress_averaged_over_directions_N_per_m": 0.2, "outer_atoms_move_out_from_slab_middle_A": [{"Ba": {"least": -0.2, "greatest": 0.18}}, {"Ba": 0.07, "Sr": -0.2, "Ca": -0.32}]}, "structure": {"cell": {"a": 6.942, "c": 25.153}, "sites": [["Ba", "1a", 0, 0, 0], ["Ba", "2e", 0, 0.5, 0.5], ["Ba", "2g", 0, 0, 0.2057], ["Ba", "2g", 0, 0, 0.4037], ["Ba", "4i", 0, 0.5, 0.1051], ["Ba", "4i", 0, 0.5, 0.3052], ["Sr", "1c", 0.5, 0.5, 0], ["Ca", "2h", 0.5, 0.5, 0.2056], ["Ca", "2h", 0.5, 0.5, 0.4033]], "relaxed_in": "r²SCAN", "starting_structure": "a calculated one from the Alexandria database", "slab": {"atoms": 40, "thickness_A": 13.9, "surface_cell": {"a": 6.94, "b": 25.15, "gamma": 90.0}}}, "ground_state": {"method": "r²SCAN", "program": "dft", "energy_above_hull_meV_per_atom": 21, "magnetic_order": "ferrimagnetic", "kind_of_order_is_decided_in_this_method": false}, "notes_on_the_results": {"notes": ["Those differ slightly, which adds to the error of any difference between the runs, and can by itself fail a check.", "The atoms of so soft a crystal can stay where the learned potential left them, with forces under the limit, so the outer atoms' moves are unsure.", "The final run, on a finer mesh than the relaxation's, leaves forces of up to 0.09 eV/Å, so the moves are rough.", "The cut breaks 11.5 Ba–Ba (4.23 to 4.91 Å), 4.6 Ba–Ca (4.24 to 4.29 Å) and 2.3 Ba–Sr (4.36 to 4.91 Å) bonds per nm², for the two new faces together.", "The remaining notes are on the crystal's structure and ground state.", "The magnetic order is undecided, since the lowest states are too close to rank with confidence. DFT often gives a metal weak moments that the real one lacks, so this one's may not be real."]}, "run_times": {"this_property": ["The learned potential PET-OMat, first guess at the structure, which DFT may not use (20 atoms): 12 s on 4 vCPUs (AMD EPYC).", "The learned potential PET-OMat, screening and relaxations of candidate slabs, 4 runs: from 36 s (at most 96 atoms, 1 face) to 3.4 min (at most 96 atoms, 14 faces) on 16 vCPUs (AMD EPYC), summing to 6.4 min.", "r²SCAN relaxation in a fixed cell (60 atoms, 8 k-points, spin-polarised, cell with vacuum, 10 steps): 54 min on 32 vCPUs (Intel Xeon).", "r²SCAN relaxation in a fixed cell, 4 runs (spin-polarised, cell with vacuum): from 7.1 min (20 atoms, 36 k-points, 6 steps) to 19 min (40 atoms, 12 k-points, 4 steps) on 16 vCPUs (Intel Xeon), summing to 54 min.", "r²SCAN single point, 8 runs (spin-polarised): from 5.6 min (40 atoms, 108 k-points) to 29 min (60 atoms, 12 k-points, cell with vacuum) on 16 vCPUs (Intel Xeon), summing to 1.7 h.", "r²SCAN single point, with its SCF unconverged (20 atoms, 228 k-points, spin-polarised): 1.7 h on 16 vCPUs (Intel Xeon).", "r²SCAN single point, out of memory (20 atoms, 228 k-points, spin-polarised): 1 s on 32 vCPUs (AMD EPYC).", "r²SCAN single point (20 atoms, 228 k-points, spin-polarised): 2.8 h on 16 vCPUs (Intel Xeon).", "r²SCAN single point (20 atoms, 228 k-points, spin-polarised): 46 min on 32 vCPUs (Intel Xeon).", "Together these used 168 vCPU-hours.", "These runs were for 5 cuts of its faces together."]}}